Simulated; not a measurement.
{"formula": "Ni5O4(AsO4)2", "space_group": "C2/m", "property": "magnetic ground state among collinear orders", "method": {"name": "r²SCAN", "program": "dft", "known_error": "On oxides and halides that come out as metals without a U in our tests, it told rightly whether a magnet has a net moment or is an antiferromagnet in 25 of 44, and gave moments to 32 of 38 that have no magnetic order. Its competing phases and elements may have used any of our builds. Put on one zero, their energies agreed within 0.13 meV per atom in nine of ten, but about one magnetic run in fifty ended in another state."}, "notes": ["The moments are spins alone, and a site's is that within a sphere whose radius is about 0.4 of its atom's shortest bond.", "A label such as Ni1 counts that element's sites, in the structure's order.", "The polarisation is averaged over about 0.1 eV, and is negative since it favours the spin of the negative moments.", "Moments that are too large can reverse the polarisation's sign, as they do in iron.", "Without a U, r²SCAN can turn an insulating oxide or halide with moments into a metal.", "r²SCAN can give a metal moments that are too large, or that the real one lacks, and can choose the wrong order."], "caution": "Some of these results are doubtful; see the notes after them.", "structure": {"cell": {"a": 9.369, "b": 8.535, "c": 5.036, "beta": 96.3}, "sites": [["Ni", "2a", 0, 0, 0], ["Ni", "4g", 0, 0.3319, 0], ["Ni", "4h", 0, 0.1762, 0.5], ["As", "4i", 0.3156, 0, 0.4465], ["O", "4i", 0.131, 0, 0.3806], ["O", "4i", 0.385, 0, 0.1422], ["O", "8j", 0.0906, 0.1687, 0.8506], ["O", "8j", 0.1305, 0.3388, 0.3752]], "relaxed_in": "r²SCAN", "starting_structure": "a calculated one from the Materials Project"}, "values": {"magnetic_order": "ferrimagnetic", "kind_of_order_is_decided_in_this_method": false, "net_moment_μB_per_formula_unit": 0.0, "site_moments_μB": {"Ni1": 0.99, "Ni2": 1.04, "Ni3": -1.37, "O3": -0.1}, "spin_polarisation_at_fermi_level_percent": -95, "list_of_orders": [{"order": "the ground state's order (spins opposed in none of the Ni1–Ni2 pairs at 2.83 Å, all of the Ni2–Ni3 pairs at 2.85 Å, none of the Ni2–Ni2 pairs at 2.86 Å and none of the Ni3–Ni3 pairs at 4.84 Å)", "energy_meV_per_magnetic_atom": -16.0}, {"order": "spins opposed in none of the Ni1–Ni2 pairs at 2.83 Å, all of the Ni2–Ni3 pairs at 2.85 Å, all of the Ni2–Ni2 pairs at 2.86 Å and half of the Ni3–Ni3 pairs at 4.84 Å", "energy_meV_per_magnetic_atom": -15.1}, {"order": "spins opposed in half of the Ni1–Ni2 pairs at 2.83 Å, half of the Ni2–Ni3 pairs at 2.85 Å, all of the Ni2–Ni2 pairs at 2.86 Å and none of the Ni3–Ni3 pairs at 4.84 Å", "energy_meV_per_magnetic_atom": -9.7}, {"order": "spins opposed in all of the Ni1–Ni2 pairs at 2.83 Å, half of the Ni2–Ni3 pairs at 2.85 Å, all of the Ni2–Ni2 pairs at 2.86 Å and half of the Ni3–Ni3 pairs at 4.84 Å", "energy_meV_per_magnetic_atom": -5.5}, {"order": "parallel spins", "energy_meV_per_magnetic_atom": 0}]}, "ground_state": {"method": "r²SCAN", "program": "dft", "energy_above_hull_meV_per_atom": 39}, "notes_on_the_results": {"notes": ["Another order lies about as low in the rougher runs, and the net moment is small, so the kind of order isn't decided.", "By their coarse meshes of k-points, the list's energies can be several meV off.", "Spins are opposed in all of the Ni2–Ni3 pairs at 2.85 Å and in none of the Ni2–Ni2 pairs at 2.87 Å.", "This is the lowest state found from 32 collinear starts. The list's distances and energies, per Ni, are from rougher runs with fewer k-points, on the structure relaxed from parallel spins. With the two compared states relaxed and with the full k-points, this state lies 16.8 meV per Ni below parallel spins. The list leaves out further states, from −9.6 up.", "The spin of the positive moments has a gap of 0.63 eV, with the Fermi level within 0.05 eV of its upper edge."]}}